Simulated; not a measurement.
{"formula": "Sr2TiO3F2", "space_group": "P4/nmm", "property": "point defect", "of": {"defect": "Nb on Ti's site"}, "method": {"name": "r²SCAN supercell at one k-point, searched from several starting structures in PBEsol, relaxed in VASP, given its energies by single points in our DFT code, corrected for its size, and set against HSE06's band edges", "program": "VASP 6.6.1 for the supercells' structures, with our DFT code for their energies, our DFT code for the band edges and the permittivity, and pydefect 0.10.1 for the correction", "known_error": "Twenty donors' levels were 0.15 eV from measured ones on average, but the seven deeper than 0.1 eV were 0.4 off and the worst 1.4; formation energies were 0.5 eV off for Schottky and Frenkel pairs, nearly all in halides, and a like calculation of neutral oxygen vacancies was 0.8 eV off. All those tests but the oxygen vacancies' had VASP's energies for the supercells, and not our DFT code's. The cells weren't relaxed again in our DFT code, which would usually change the energies only slightly."}, "notes": ["Charges from +1 to −1 were calculated, in a supercell of 128 atoms whose images lie 10.7 Å apart. There, at one mean-value k-point, away from Γ, VASP relaxed ten defect structures with PBEsol, and then, with r²SCAN, the best at each charge that the defect held. A relaxation stops, often at its first step in the second functional, once it is predicted to gain under 4 meV more in the first or 8 meV in the second, and that gain is counted. One that runs out of steps may have up to 50 meV left. The size correction (after Kumagai and Oba) uses a static permittivity of 10 to 22 by axis.", "Only the nearest neighbours are listed, so longer bonds may be left out. In such a compound of Ti, HSE06's gap may be too wide as well as too narrow, and the levels' depths err with it. The edges' error also passes into the formation energies of charged states, and of those with a shallow or localised carrier.", "The remaining notes are on the crystal's structure and ground state.", "The gap in r²SCAN is typically 20 to 30% too narrow, by our tests."], "caution": "Some of these results are doubtful; see the notes after them.", "structure": {"origin_choice": 2, "cell": {"a": 3.778, "c": 15.694}, "sites": [["Sr", "2c", 0.25, 0.25, 0.0967], ["Sr", "2c", 0.25, 0.25, 0.3966], ["Ti", "2c", 0.25, 0.25, 0.7372], ["O", "2c", 0.25, 0.25, 0.8484], ["O", "4f", 0.75, 0.25, 0.2948], ["F", "2a", 0.75, 0.25, 0], ["F", "2c", 0.25, 0.25, 0.5566]], "relaxed_in": "r²SCAN", "starting_structure": "a calculated one from the Materials Cloud three-dimensional crystals database, as copied in the data set Massive Atomic Diversity"}, "values": {"host_band_gap_eV": 3.96, "stable_charges": [1, 0], "further_charges_may_be_stable": true, "transition_levels": [{"charges": "+1/0", "above_valence_band_eV": null, "below_conduction_band_eV": null}], "formation_energy_with_fermi_level_at_valence_band_top_eV": {"+1": -2.92, "0": null}, "formation_energy_with_fermi_level_in_mid_gap_eV": -0.94, "growth_for_these_energies": {"favours_the_defect": "most", "chemical_potentials_from_elements_at_0_K_eV": {"Nb": 0.0, "Ti": -1.51}, "in_equilibrium_with": ["the phases into which the crystal would decompose, in its place", "solid SrTiO₃ from the Materials Project", "solid Sr₃Ti₂NbO₉ from Alexandria"]}, "unpaired_electrons": {"+1": 0, "0": 1}}, "ground_state": {"method": "r²SCAN", "program": "our DFT code", "energy_above_hull_meV_per_atom": 75, "magnetic_order": "none"}, "notes_on_the_results": {"notes": ["Aligned by the mean electrostatic potential, HSE06's valence-band top lies 0.73 eV below r²SCAN's, and its conduction-band bottom 0.52 eV above r²SCAN's, whose gap is 2.70 eV with the supercell's settings. Unless it is said below, a deep level stays put while those edges move, so its depth changes by that edge's shift.", "The formation energies and levels are from single points in our DFT code with r²SCAN, at the same k-point, on the structures that VASP relaxed: the perfect cell's and the defect's at charges of +1, 0 and −1, and also as the trapped electron distorts it. The elements' energies are our DFT code's too, as the chemical potentials are. The structures, the spins, the orbitals that decide which states count and the relaxation that follows a capture are VASP's. So are r²SCAN's own gap and band edges above.", "It isn't known whether the defect can turn negative.", "At a charge of +1, it has 5 O at 1.83 to 1.97 Å, where Ti had 5 O at 1.75 to 1.95 Å. At a charge of 0 the defect has the localised electron. 44% of its orbital is on one Nb, with 31% in all on four Ti nearby. The Nb's 5 bonds to O, of 1.83 to 1.97 Å, lengthen by between 0.00 and 0.04 Å, and its bond to F, of 2.72 Å, lengthens by 0.07 Å.", "These energies put the crystal 75 meV per atom above its competing phases of other formulas, so it is taken as level with them, which narrows the chemical potentials' range or fixes them.", "The following capture's numbers are only for information, and aren't settled, since the energy of one of its two charges isn't. At a charge of 0 the defect can capture a hole from the valence-band top, which frees 3.34 eV. The atoms then move, by 1.4 amu^½ Å in mass-weighted distance, and give 0.67 eV to phonons, so the emission peaks at 2.67 eV. Of that relaxation, 0.35 eV is the correction for the cell's size, mostly for the ions' polarisation beyond it. The motion and its forces are only those within the cell. By the forces that set off that motion, the phonons' mean energy is 75 meV, and so the Huang–Rhys factor is 8.9. That makes the band 0.53 eV wide at half its height in the cold, and 0.56 eV at 300 K. The two states' parabolas cross 2.7 eV up, which is the classical barrier to capture without light. Any error in HSE06's gap passes into these energies.", "Where Nb has a partly filled d or f shell, its levels are less sure, since r²SCAN misplaces such a shell. At a charge of −1 the extra electrons spread widely from each of the search's usual starting structures that settled in PBEsol, whose conduction band lies too low. So four distorted starting structures were relaxed again at a k-point where that band lies 0.53 eV higher. None gave a settled structure with those electrons localised in the gap. A DX centre isn't ruled out.", "At a charge of 0 the electron is loosely trapped. In our tests such ones came out up to 1.1 eV deeper than in HSE06, so that charge's energy and levels aren't settled.", "These numbers aren't settled, and are only for information. With the Fermi level at the valence-band top, the formation energy came out at 0.42 eV at a charge of 0. A localised carrier's energy is from an orbital of the distorted cell without it, and moves with its band edge from r²SCAN to HSE06. Counted from the valence-band top, the runs put the level (+1/0) at 3.34 eV.", "F₂ and O₂ are taken as no richer than at 1000 K and 1 bar, and all else is at 0 K. With the Fermi level less than 2.92 eV above the valence-band top its energy is below zero, so it would form until it had pushed the Fermi level back. No growth is in equilibrium with so unstable a crystal. Its own atoms' chemical potentials are on average 0.07 eV higher than those that are used, and one element's may be many times that, which would shift the formation energies, but not the levels."]}, "run_times": {"this_property": ["Our DFT code, r²SCAN single point (16 atoms, 36 k-points): 7 s on 4 vCPUs (AMD EPYC).", "Our DFT code, HSE06 single point with band energies (16 atoms, 36 k-points, bands at 2 k-points): 45 s on 16 vCPUs (AMD EPYC).", "Our DFT code, r²SCAN single point with band energies (16 atoms, 98 k-points, bands at 4 k-points): 12 s on 4 vCPUs (AMD EPYC).", "Our DFT code, r²SCAN DFPT Γ-point phonons, permittivity and Born charges with their ground state (16 atoms, 36 k-points, further k-points of its own for the field's response): 26 s on 16 vCPUs (AMD EPYC).", "pydefect, finite-size charge corrections, 17 runs: 2 to 6 s each on 4 vCPUs, summing to 59 s.", "Our DFT code, r²SCAN single point, 5 runs (128 atoms, 1 k-point): from 26 s to 2.5 min (spin-polarised) on 4 vCPUs (Intel Xeon), summing to 6.0 min.", "Our DFT code, r²SCAN single point with band energies (16 atoms, 98 k-points, bands at 18 k-points): 12 s on 4 vCPUs (Intel Xeon).", "Its runs, timed or not, include those on the perfect crystal, and any on an element, but not those behind its hull of competing phases."]}}